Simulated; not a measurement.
{"defect": "interstitial O", "place": "0.8 Å into the amorphous SiO₂ from interface 1, 4H-SiC(11-20) under SiO₂", "stack": "SiO₂ on 4H-SiC(11-20)", "series": ["interstitial O in a stack of SiO₂ on 4H-SiC(11-20), by its depth at interface 2, 4H-SiC(11-20) under SiO₂"], "model": "The clean cell has 247 atoms and is 10.7 × 10.1 Å in the plane. It repeats 15 Å of 4H-SiC and 11 Å of amorphous SiO₂, with no vacuum. In the plane the 4H-SiC has r²SCAN's lattice constant (a = 3.078 Å). The film is one small, fully bonded network of about 2.2 g/cm³, which stands in for the glass. Interface 1 has seven Si–O, four C–Si and three C–O bonds to the film. Interface 2 has seven Si–O, five C–Si and two C–O bonds to the film. The cell is one of 48 networks that were annealed by switching bonds under a model of springs, with four H atoms on chosen sorts of site. The learned potential PET-MAD relaxed the lowest, and r²SCAN chose among eight for a low energy, a clean gap, a small field in the channel and a usual density. The cell was aged until 47 anneals and pushes with PET-MAD proposed nothing that r²SCAN put 0.01 eV lower. r²SCAN then relaxed its atoms and its period. A real interface has many local structures, and this is only one.", "method": "Plane-wave PAW DFT in our DFT code, with waves that fade out about a cutoff of 510 eV and end at 561, the one k-point (¼, ¼, ¼) and 0.01 eV of Gaussian smearing. The meta-GGA r²SCAN and the screened hybrid HSE06 each relaxed all the atoms, at a fixed lattice. The learned potential PET-MAD, which knows no charge, relaxed 122 starts near this site and proposed 32 forms. Rough neutral single points, and then the relaxed states' orbitals, suggested which charges could be stable with the Fermi level between about -1.6 and 4.7 eV on HSE06's scale below. No charge past ±4 was tried, nor past ±2 in a cell that differs from the clean one only by an O atom or an added H. r²SCAN relaxed the likeliest forms, and some that were built by rule, with the charge +1, 0, −1 or −2. In each charge that it held, it also relaxed any new form among the lowest two that another learned potential found from those forms and 32 or more distortions. That search had two rounds, whose starts and forms are counted together, repeats included. The second had more and other distortions, and handed up to twice as many forms to r²SCAN. Where the added atom had taken a like atom's site, the atoms were numbered anew so that the interstitial comes last, if that centred the model of the images better or let a lower form at the same place count. In the end each charge's Gaussian was moved across the layers from the defect's centre, by its fitted dipole over that charge and by 4 Å at most. The dipole was fitted again there, and that correction is the one used unless it gave a lower energy. The forms were then ranked again. HSE06 relaxed the lowest of them and further starts, with the charge +2, +1, 0, −1 or −2. Each charge's lowest state was then solved again, in every functional, with a free spin and a search for lower electronic states. A charge counts only if it stays at the defect. Its periodic images are removed by this study's own solution of Komsa and Pasquarello's model, with a Gaussian charge and a fitted dipole between layers of calculated permittivity, lined up at the far atoms. As a check, HSE06 relaxed each state again in a cell of twice the area, without that search. A layer's band edges are calculated apart, in the same functional on a k-mesh, and lined up by the potential at its inner atoms. They are the bulk material's, and lack a thin layer's confinement, though a monolayer's are those of the lone sheet. A crystal's have r²SCAN's shift from spin–orbit coupling, which nothing else has, and a glass's lie in the tails of its bands. No energy has vibrations or temperature.", "known_errors": "Against 10 measured levels of dangling bonds at Si and SiC under SiO₂, HSE06 was 0.58 eV off on average (28% of the gap). That failed our check, as it did no better between like cases than predicting no change. On Si its +1/0 levels were on average 0.31 eV too low (28%), and its 0/−1 levels 0.13 eV too high (12%). On SiC those of a C adatom over a second-layer C, which may not be the measured centre, were 2.01 eV too high (62%). On the hollow site, which was tried afterwards, its +1/0 level was 0.43 eV too low (13%), and its 0/−1 level 0.92 eV too high (28%). Against 46 measured levels of main-group defects in bulk crystals, placed in the middle of such stacks' channels, HSE06 gave a value for 43, and was 0.13 eV off on average (7% of the gap). That missed our marks, but beat predicting no change between like cases. Against 24 measured levels of transition metals placed likewise, HSE06 was 0.18 eV off on average (13% of the gap). That passed our check. Against 9 measured levels in insulators, which are less surely assigned, HSE06 gave a value for 7, and was 0.54 eV off on average (8% of the insulator's calculated gap), mostly too low. That missed our marks, but beat predicting no change between like cases. Against 36 measured valence offsets at insulators, HSE06 was 0.73 eV off on average (36% of their size), mostly too low. That missed our marks, but beat predicting no change between like cases. HSE06's isotropic hyperfine couplings were a median of 22% from 9 measured ones. That missed our marks, but beat predicting no change between like cases. A 4×4 k-mesh moved r²SCAN's formation energies of seven defects by up to 0.03 eV (about 1%) in a stack on Si that is 12 Å wide, and a Si vacancy's by 0.18 eV (about 5%) in one of 11 Å. The search for forms had one round unless the method says two, and it can miss a lower one, above all in a glass. After one round, a harder search put some charge over 0.1 eV lower in r²SCAN in 18 of 70 random defects, by 0.55 eV on average (19% of those formation energies) and up to 1.3. After two, a third round did so in 8 of 50 others, by 0.47 eV on average (23% of those formation energies) and up to 1.0. A state with fewer than two unpaired electrons had our DFT code's light search for lower electronic states, and its standard one lowered none of 180 such states. In 139 defects, VASP's r²SCAN levels on the same structures differed by 0.02 eV on average (0.8% of the first layer's HSE06 gap).", "notes": ["In HSE06 these atoms have left their sites in the clean stack, by up to 2.5 Å: in charge 0, Si185 and O216. The energies and levels of such a charge include that rearrangement.", "In HSE06's charge −1 and −2 the defect's rebonding has left C158 short of a bond, about 5 Å away and 0.9 Å into the 4H-SiC from interface 1, 4H-SiC(11-20) under SiO₂. In charge −1 an unpaired electron is centred there. A carrier on such an atom counts as staying at the defect, but the place given doesn't follow it there.", "In HSE06's charge +1 the added atom has displaced one of the stack's own, which leaves O216 as the interstitial. The place given is that one's, but the near atoms are centred on the added atom.", "In HSE06's charge 0 the added atom has pushed one of the stack's own over 2 Å away. The place given is the added atom's, and the trap may lie several Å from it.", "A cell of twice the area moves HSE06's energy of charge 0 by +0.18 eV and −2 by +0.17 eV, so the values aren't converged to better than that.", "In a cell of twice the area, charge +1 didn't stay at the defect or gave no result, so it may be bound only by the small cell.", "The defect may have further levels in its own layer's wider gap, since a charge whose orbital lies in the bands of 4H-SiC can't be kept on it here.", "In charge −1 it lies 3.0 Å into the amorphous SiO₂ from interface 1, 4H-SiC(11-20) under SiO₂.", "In charge −2 it lies 2.9 Å into the amorphous SiO₂ from interface 1, 4H-SiC(11-20) under SiO₂.", "At a level outside the gap of 4H-SiC, one of the two charges would in time give its carrier to those bands. It stays at the defect here, since this thin cell's gap is wider or its own atoms hold it."], "conventions": "Edges, levels and orbitals count from each functional's own valence edge of 4H-SiC, where that layer comes nearest to the defect. A formation energy has the Fermi level there, and exchanges atoms with O₂ molecules. Atoms keep their numbers in the clean stack. The near atoms' places count from the defect's centre, with z across the layers. Each is at its periodic image nearest that, so a bond may cross the cell's edge. An IAO charge is an atom's charge in our DFT code's intrinsic atomic orbitals. A distortion includes any shift of whole layers against each other, which so small a cell can exaggerate.", "band_edges_eV": {"HSE06": {"4H-SiC": {"valence": 0.0, "conduction": 3.13}, "amorphous SiO₂": {"valence": -2.39, "conduction": 5.08}}, "HISS": {"4H-SiC": {"valence": 0.0, "conduction": 3.67}, "amorphous SiO₂": {"valence": -2.72, "conduction": 5.83}}, "TASK": {"4H-SiC": {"valence": 0.0, "conduction": 2.96}, "amorphous SiO₂": {"valence": -2.21, "conduction": 6.28}}, "r²SCAN": {"4H-SiC": {"valence": 0.0, "conduction": 2.6}, "amorphous SiO₂": {"valence": -1.99, "conduction": 4.38}}, "G₀W₀ from HSE06, in the bulk crystal, on HSE06's scale, with no like correction to the defect's levels": {"known_error": "G₀W₀'s edges aren't shown to be better than the hybrids'. It has no vertex terms or vibrations, its gap of Si is 1.41 eV, or 26% over the 1.12 measured at room temperature, and a start from r²SCAN made seven crystals' gaps 6 to 15% narrower.", "4H-SiC": {"valence": -0.68, "conduction": 3.01}}}, "lowest held charges as the Fermi level rises through the gap of 4H-SiC": {"HSE06": ["0", "−1", "−2"], "HISS": ["0", "−1", "−2"], "TASK": ["0", "−1", "−2"], "r²SCAN": ["0", "−1", "−2"]}, "charge_transition_levels": [{"charges": "+1/0", "eV": {"HSE06": -0.74, "HISS": -0.44, "TASK": -1.01}, "against 4H-SiC": {"under the valence edge": ["HSE06", "HISS", "TASK"]}, "in_HSE06": {"both_charges_can_be_the_lowest": true, "note": "The two charges differ in their bonds, so the distortion and any relaxation energy include that rebonding, which may have a barrier.", "from the edges of 4H-SiC, eV": {"over_valence": -0.74, "under_conduction": 3.87}, "from the edges of amorphous SiO₂, eV": {"over_valence": 1.66, "under_conduction": 5.82}, "at the fixed atoms of charge +1": {"vertical_level_eV": 1.95, "relaxation_energy_eV": 2.68}}}, {"charges": "0/−1", "eV": {"HSE06": 1.45, "HISS": 1.67, "r²SCAN": 0.69}, "against 4H-SiC": {"in the gap": ["HSE06", "HISS", "TASK", "r²SCAN"]}, "in_HSE06": {"both_charges_can_be_the_lowest": true, "mass_weighted_distortion_angstrom_root_u": 13.2, "note": "The two charges differ in their bonds, so the distortion and any relaxation energy include that rebonding, which may have a barrier.", "from the edges of 4H-SiC, eV": {"over_valence": 1.45, "under_conduction": 1.68}, "from the edges of amorphous SiO₂, eV": {"over_valence": 3.84, "under_conduction": 3.63}, "eV in a cell of twice the area": 1.34}}, {"charges": "−1/−2", "eV": {"HSE06": 2.12, "TASK": 1.7, "r²SCAN": 1.73}, "against 4H-SiC": {"in the gap": ["HSE06", "HISS", "TASK", "r²SCAN"]}, "in_HSE06": {"both_charges_can_be_the_lowest": true, "mass_weighted_distortion_angstrom_root_u": 1.7, "from the edges of 4H-SiC, eV": {"over_valence": 2.12, "under_conduction": 1.02}, "from the edges of amorphous SiO₂, eV": {"over_valence": 4.51, "under_conduction": 2.96}, "eV in a cell of twice the area": 2.22}}], "U = E(q+1) + E(q−1) − 2E(q), in eV, by q": {"0": {"HSE06": 2.19, "HISS": 2.12, "TASK": 1.66}, "−1": {"HSE06": 0.66, "HISS": 0.94, "TASK": 1.05, "r²SCAN": 1.05}}, "charge_states": [{"charge": "+1", "in_HSE06": {"net_spin_moment_mu_B": 1, "atoms": [{"atom": "O248", "bonds_angstrom": {"Si167": 1.596, "Si169": 1.619}, "bond_angles_degrees": [165.3], "iao_charge": -0.9}, {"atom": "O240", "bonds_angstrom": {"Si176": 1.645}, "iao_charge": -0.52, "iao_charge_in_the_clean_stack": -0.93}, {"atom": "C158", "bonds_angstrom": {"O216": 1.583, "Si151": 1.901, "Si157": 1.913, "Si139": 1.975}, "bond_angles_degrees": [99.1, 105.4, 106.3, 108.0, 114.7, 123.5], "iao_charge": -0.61, "iao_charge_in_the_clean_stack": -1.15}, {"atom": "Si185", "bonds_angstrom": {"O230": 1.592, "O223": 1.602, "O242": 1.607, "O216": 1.716}, "bond_angles_degrees": [97.7, 102.2, 110.0, 110.1, 114.5, 121.7], "iao_charge": 1.8, "iao_charge_in_the_clean_stack": 1.66}, {"atom": "Si167", "bonds_angstrom": {"O207": 1.587, "O248": 1.596, "O191": 1.621, "O223": 1.653}, "bond_angles_degrees": [104.4, 107.0, 107.7, 109.2, 112.8, 115.9], "iao_charge": 1.86, "iao_charge_in_the_clean_stack": 1.85}, {"atom": "Si169", "bonds_angstrom": {"O194": 1.595, "O196": 1.605, "O211": 1.605, "O248": 1.619}, "bond_angles_degrees": [107.7, 107.7, 107.8, 110.6, 111.1, 112.0], "iao_charge": 1.86, "iao_charge_in_the_clean_stack": 1.85}, {"atom": "O223", "bonds_angstrom": {"Si185": 1.602, "Si167": 1.653}, "bond_angles_degrees": [120.7], "iao_charge": -0.9, "iao_charge_in_the_clean_stack": -0.92}], "new_bonds_angstrom": {"C158–O216": 1.58, "Si167–O248": 1.6, "Si169–O248": 1.62, "Si185–O223": 1.6}, "broken_bonds_angstrom": {"C158–Si185": 2.83, "Si167–O240": 3.08, "Si169–O223": 3.9}, "largest_move_of_a_host_atom_angstrom": {"within 5 Å": 2.32, "beyond": 1.15}, "hirshfeld_spins": {"O240": 0.82}, "hyperfine_couplings_MHz": [{"atom": "O240", "isotope": "O-17", "isotropic": -37.8, "principal_values": [-306.0, 95.3, 97.2]}, {"atom": "Si176", "isotope": "Si-29", "isotropic": 41.7, "principal_values": [39.2, 42.7, 43.2]}, {"atom": "O219", "isotope": "O-17", "isotropic": -5.2, "principal_values": [-34.3, 9.3, 9.3]}, {"atom": "O248", "isotope": "O-17", "isotropic": -16.9, "principal_values": [-34.2, -8.2, -8.1]}], "localised_orbitals": [{"eV": 0.89, "spin": "down", "filling": 0.0, "share_on_the_near_atoms": 0.9, "largest_shares": {"O240": 0.78}}], "included_correction_for_periodic_images_eV": 0.11, "near_atoms_angstrom": {"O216": [-0.05, -0.02, 0.09], "C158": [-0.52, -0.11, -1.42], "Si185": [1.03, 1.24, 0.53], "Si189": [0.24, -1.64, 0.71], "O242": [2.39, 0.55, 0.03], "O230": [0.4, 2.49, -0.23], "O197": [-0.98, -2.38, -0.06], "Si157": [-0.52, -2.01, -1.62], "O205": [1.58, -2.13, -0.08], "O210": [0.25, -1.47, 2.26], "Si151": [-2.24, 0.7, -1.46], "O223": [1.11, 1.54, 2.1], "Si139": [0.53, 0.61, -2.93], "O215": [-3.07, 0.44, -0.08], "C148": [1.27, -2.58, -1.46], "Si159": [-0.42, 3.12, -1.53], "C152": [-2.17, 2.55, -1.48], "Si167": [2.17, 2.66, 2.69], "O191": [3.01, 3.14, 1.4], "O248": [3.02, 2.0, 3.87], "O207": [1.44, 3.93, 3.3], "O196": [2.81, -0.09, 5.51], "Si169": [3.81, 0.98, 4.85], "O194": [4.87, 0.18, 3.97], "O240": [5.22, 2.94, 3.05], "Si176": [-5.07, 4.29, 3.9], "O211": [4.51, 1.79, 6.05]}}}, {"charge": "0", "formation_energy_eV": {"HSE06": -0.09, "HISS": -0.28, "r²SCAN": -0.13}, "in_HSE06": {"net_spin_moment_mu_B": 0, "atoms": [{"atom": "O248", "bonds_angstrom": {"C158": 1.475, "Si189": 1.656}, "bond_angles_degrees": [111.3]}, {"atom": "C158", "bonds_angstrom": {"O248": 1.475, "Si151": 1.878, "Si157": 1.895, "Si139": 1.945}, "bond_angles_degrees": [100.8, 105.8, 106.6, 107.7, 113.7, 122.4], "iao_charge": -0.6, "iao_charge_in_the_clean_stack": -1.15}, {"atom": "Si185", "bonds_angstrom": {"O216": 1.619, "O242": 1.631, "O230": 1.639, "O191": 1.653}, "bond_angles_degrees": [92.9, 105.1, 107.5, 109.8, 115.4, 122.3], "iao_charge": 1.79, "iao_charge_in_the_clean_stack": 1.66}, {"atom": "Si167", "bonds_angstrom": {"O207": 1.613, "O223": 1.63, "O240": 1.643, "O216": 1.664}, "bond_angles_degrees": [99.2, 102.3, 102.8, 111.7, 115.0, 126.1], "iao_charge": 1.83, "iao_charge_in_the_clean_stack": 1.85}, {"atom": "O191", "bonds_angstrom": {"Si179": 1.587, "Si185": 1.653}, "bond_angles_degrees": [114.6], "iao_charge": -0.91, "iao_charge_in_the_clean_stack": -0.9}, {"atom": "Si189", "bonds_angstrom": {"O210": 1.587, "O197": 1.649, "O205": 1.655, "O248": 1.656}, "bond_angles_degrees": [100.3, 101.4, 107.2, 111.9, 116.8, 117.4], "iao_charge": 1.81, "iao_charge_in_the_clean_stack": 1.8}, {"atom": "O216", "bonds_angstrom": {"Si185": 1.619, "Si167": 1.664}, "bond_angles_degrees": [116.3], "iao_charge": -0.91, "iao_charge_in_the_clean_stack": -0.91}], "new_bonds_angstrom": {"C158–O248": 1.47, "Si167–O216": 1.66, "Si185–O191": 1.65, "Si189–O248": 1.66}, "broken_bonds_angstrom": {"C158–Si185": 3.66, "Si167–O191": 2.46, "Si189–O216": 3.71}, "largest_move_of_a_host_atom_angstrom": {"within 5 Å": 2.5, "beyond": 1.13}, "included_correction_for_periodic_images_eV": 0.0, "near_atoms_angstrom": {"O248": [0.0, 0.0, 0.0], "C158": [-0.47, -0.1, -1.39], "Si189": [0.32, -1.49, 0.64], "O197": [-0.88, -2.38, -0.06], "O242": [2.5, 0.64, 0.07], "Si157": [-0.49, -1.98, -1.62], "O230": [0.52, 2.56, -0.11], "Si185": [1.7, 1.87, 0.79], "O205": [1.66, -2.08, -0.15], "O210": [0.38, -1.46, 2.22], "Si151": [-2.18, 0.68, -1.44], "Si139": [0.55, 0.61, -2.89], "O215": [-3.05, 0.44, -0.08], "C148": [1.3, -2.52, -1.5], "O216": [1.52, 1.56, 2.37], "Si159": [-0.32, 3.11, -1.44], "C152": [-2.09, 2.55, -1.48], "O191": [2.79, 3.08, 1.07], "Si167": [2.21, 2.65, 3.42], "Si179": [3.1, 3.99, -0.2], "O207": [1.13, 3.84, 3.46], "O223": [2.33, 1.78, 4.79], "O240": [3.75, 3.23, 3.34]}}, "change of HSE06's formation energy in a cell of twice the area, eV": 0.18, "higher_forms_without_the_electronic_search": {"HSE06": [{"eV_higher": 0.75, "net_spin_moment_mu_B": 0, "new_bonds_angstrom": {"C158–O216": 1.56, "Si167–O248": 1.57, "Si169–O240": 1.82, "Si169–O248": 1.67, "Si185–O223": 1.58}, "broken_bonds_angstrom": {"C158–Si185": 2.8, "Si167–O240": 2.98, "Si169–O223": 3.97}}], "r²SCAN": [{"eV_higher": 0.67, "net_spin_moment_mu_B": 0, "new_bonds_angstrom": {"C158–O216": 1.6, "Si167–O248": 1.58, "Si169–O240": 1.83, "Si169–O248": 1.67, "Si185–O223": 1.58}, "broken_bonds_angstrom": {"C158–Si185": 2.82, "Si167–O240": 2.98, "Si169–O223": 3.98}}, {"eV_higher": 1.82, "net_spin_moment_mu_B": 0, "new_bonds_angstrom": {"Si169–O248": 1.66, "O223–O248": 1.49}, "broken_bonds_angstrom": {"Si169–O223": 2.49}}, {"eV_higher": 2.35, "net_spin_moment_mu_B": 0, "new_bonds_angstrom": {"Si188–O248": 1.66, "O237–O248": 1.47}, "broken_bonds_angstrom": {"Si188–O237": 2.38}}, {"eV_higher": 2.52, "net_spin_moment_mu_B": 0, "new_bonds_angstrom": {"Si188–O248": 1.63, "O237–O248": 1.49}, "broken_bonds_angstrom": {"Si188–O237": 2.45}}, {"eV_higher": 3.02, "net_spin_moment_mu_B": 0, "new_bonds_angstrom": {"Si172–O248": 1.65, "O237–O248": 1.44}, "broken_bonds_angstrom": {"Si172–O237": 2.36}}, {"eV_higher": 3.26, "net_spin_moment_mu_B": 0, "new_bonds_angstrom": {"Si188–O248": 1.79, "O237–O248": 1.51}}]}}, {"charge": "−1", "formation_energy_eV": {"HSE06": 1.36, "HISS": 1.4, "r²SCAN": 0.55}, "in_HSE06": {"net_spin_moment_mu_B": 1, "atoms": [{"atom": "O248", "bonds_angstrom": {"Si185": 1.575, "Si167": 1.717}, "bond_angles_degrees": [138.8], "iao_charge": -0.92}, {"atom": "C158", "bonds_angstrom": {"Si151": 1.832, "Si139": 1.832, "Si157": 1.84}, "bond_angles_degrees": [114.2, 117.1, 117.1], "iao_charge": -0.87, "iao_charge_in_the_clean_stack": -1.15}, {"atom": "Si185", "bonds_angstrom": {"O248": 1.575, "O216": 1.63, "O242": 1.638, "O230": 1.648}, "bond_angles_degrees": [102.3, 107.7, 110.5, 110.5, 112.6, 112.7], "iao_charge": 1.79, "iao_charge_in_the_clean_stack": 1.66}], "new_bonds_angstrom": {"Si167–O248": 1.72, "Si185–O248": 1.58}, "broken_bonds_angstrom": {"C158–Si185": 3.26}, "largest_move_of_a_host_atom_angstrom": {"within 5 Å": 1.14, "beyond": 0.35}, "hirshfeld_spins": {"C158": 0.58}, "hyperfine_couplings_MHz": [{"atom": "C158", "isotope": "C-13", "isotropic": 96.1, "principal_values": [29.4, 29.6, 229.2]}, {"atom": "Si151", "isotope": "Si-29", "isotropic": 36.0, "principal_values": [33.3, 36.4, 38.3]}, {"atom": "C126", "isotope": "C-13", "isotropic": 26.7, "principal_values": [21.8, 22.1, 36.3]}, {"atom": "Si139", "isotope": "Si-29", "isotropic": 34.5, "principal_values": [33.5, 33.8, 36.2]}], "localised_orbitals": [{"eV": 2.77, "spin": "down", "filling": 0.0, "share_on_the_near_atoms": 0.73, "largest_shares": {"C158": 0.53}}], "included_correction_for_periodic_images_eV": 0.16, "near_atoms_angstrom": {"O216": [0.09, -0.08, 0.99], "Si185": [1.08, 1.2, 0.78], "C158": [-0.57, -0.1, -1.71], "Si189": [0.28, -1.68, 0.85], "O230": [0.36, 2.34], "O242": [2.36, 0.53, 0.01], "O197": [-0.96, -2.27, -0.05], "Si157": [-0.49, -1.93, -1.59], "O205": [1.58, -2.1, -0.1], "Si151": [-2.21, 0.69, -1.48], "O215": [-3.06, 0.4, -0.12], "Si139": [0.52, 0.62, -3.01], "O248": [1.45, 1.76, 2.21], "C148": [1.27, -2.56, -1.45], "O210": [0.35, -2.32, 2.29], "Si159": [-0.38, 3.06, -1.45], "C152": [-2.16, 2.54, -1.48], "Si167": [2.58, 2.84, 2.92]}}, "change of HSE06's formation energy in a cell of twice the area, eV": 0.07, "higher_forms_without_the_electronic_search": {"r²SCAN": [{"eV_higher": 0.38, "net_spin_moment_mu_B": 1, "new_bonds_angstrom": {"Si167–O248": 1.58, "Si169–O240": 1.85, "Si169–O248": 1.65, "Si185–O223": 1.59}, "broken_bonds_angstrom": {"C158–Si185": 3.09, "Si167–O240": 3.02, "Si169–O223": 3.88}}, {"eV_higher": 1.97, "net_spin_moment_mu_B": 1, "new_bonds_angstrom": {"Si167–O248": 1.66}}]}}, {"charge": "−2", "formation_energy_eV": {"HSE06": 3.48, "HISS": 4.01, "r²SCAN": 2.29}, "in_HSE06": {"net_spin_moment_mu_B": 0, "atoms": [{"atom": "O248", "bonds_angstrom": {"Si185": 1.587, "Si167": 1.69}, "bond_angles_degrees": [143.2], "iao_charge": -0.93}, {"atom": "C158", "bonds_angstrom": {"Si139": 1.772, "Si151": 1.78, "Si157": 1.784}, "bond_angles_degrees": [111.6, 113.5, 114.8], "iao_charge": -1.25, "iao_charge_in_the_clean_stack": -1.15}, {"atom": "Si185", "bonds_angstrom": {"O248": 1.587, "O216": 1.629, "O242": 1.639, "O230": 1.652}, "bond_angles_degrees": [103.9, 104.0, 108.6, 110.3, 111.7, 117.9], "iao_charge": 1.8, "iao_charge_in_the_clean_stack": 1.66}], "new_bonds_angstrom": {"Si167–O248": 1.69, "Si185–O248": 1.59}, "broken_bonds_angstrom": {"C158–Si185": 3.12}, "largest_move_of_a_host_atom_angstrom": {"within 5 Å": 1.13, "beyond": 0.33}, "included_correction_for_periodic_images_eV": 0.46, "near_atoms_angstrom": {"O216": [0.15, -0.1, 1.18], "C158": [-0.5, -0.05, -1.62], "Si185": [1.06, 1.19, 0.78], "Si189": [0.26, -1.67, 0.84], "O242": [2.35, 0.53, 0.01], "O230": [0.36, 2.39, -0.12], "O197": [-0.97, -2.25, -0.06], "Si157": [-0.49, -1.83, -1.6], "O205": [1.57, -2.09, -0.1], "Si151": [-2.13, -1.49], "Si139": [0.48, 0.59, -2.96], "O215": [-3.05, 0.41, -0.14], "C148": [1.27, -2.55, -1.45], "O248": [1.5, 1.8, 2.18], "O210": [0.32, -2.42, 2.26], "Si159": [-0.38, 3.04, -1.44], "C152": [-2.16, 2.53, -1.49], "Si167": [2.6, 2.86, 2.91]}}, "higher_forms_without_the_electronic_search": {"HSE06": [{"eV_higher": 0.07, "net_spin_moment_mu_B": 0, "new_bonds_angstrom": {"Si167–O248": 1.6, "Si169–O240": 1.84, "Si185–O248": 1.61}, "broken_bonds_angstrom": {"C158–Si185": 2.83, "Si167–O240": 3.06}}], "r²SCAN": [{"eV_higher": 0.1, "net_spin_moment_mu_B": 0, "new_bonds_angstrom": {"Si167–O248": 1.6, "Si169–O240": 1.85, "Si185–O248": 1.62}, "broken_bonds_angstrom": {"C158–Si185": 2.84, "Si167–O240": 3.06}}, {"eV_higher": 2.07, "net_spin_moment_mu_B": 0, "new_bonds_angstrom": {"Si169–O248": 1.64, "Si186–O248": 1.76}, "broken_bonds_angstrom": {"Si169–O194": 2.89}}, {"eV_higher": 2.71, "net_spin_moment_mu_B": 0, "new_bonds_angstrom": {"Si169–O248": 1.75, "Si171–O248": 1.78, "Si177–O248": 1.96}}, {"eV_higher": 3.0, "net_spin_moment_mu_B": 0, "new_bonds_angstrom": {"Si169–O248": 1.54}, "broken_bonds_angstrom": {"Si169–O194": 3.38}}]}}], "to_add_to_HSE06's_formation_energies_eV": {"with O from amorphous SiO₂ that is in equilibrium with the element Si": 4.29}, "charges_tried_and_not_held": {"HSE06": {"+2": "a hole lay in the stack's own filled states, wholly or in part"}, "r²SCAN": {"+1": "a hole lay in the stack's own filled states, wholly or in part"}}, "agreement_of_the_functionals": {"formation_energies_of_one_sign": "4 of 4"}, "run_times": ["r²SCAN relaxation in our DFT code, 27 runs (247 to 248 atoms): 31 to 365 s each on 16 vCPUs (AMD EPYC, AMD EPYC 9755, Intel Xeon, Intel Xeon 6975P-C).", "search of the defect's forms with the learned potential PET-MAD, 2 runs (248 atoms): 676 to 939 s each on 16 vCPUs (AMD EPYC).", "r²SCAN single point with a search for lower states in our DFT code, 5 runs (247 to 248 atoms): 78 to 334 s each on 16 vCPUs (AMD EPYC, Intel Xeon, Intel Xeon 6975P-C).", "r²SCAN rough single points on the proposed forms in our DFT code, 8 runs (248 atoms): 60 to 178 s each on 16 vCPUs (AMD EPYC, AMD EPYC 9755, Intel Xeon, Intel Xeon Platinum 8488C).", "relaxations with a learned potential, and not DFT, 6 runs (248 atoms): 9 to 19 s each on one shared H100.", "HSE06 relaxation in our DFT code, 6 runs (247 to 248 atoms): 177 to 5,082 s each on 16 vCPUs (AMD EPYC, Intel Xeon).", "HSE06 single point with a search for lower states in our DFT code (247 atoms): 29 s on one H200.", "HSE06 relaxation in our DFT code, 8 runs (248 to 495 atoms): 14 to 76 s each on one H100.", "HSE06 single point with a search for lower states in our DFT code, 10 runs (248 atoms): 26 to 37 s each on one H100.", "r²SCAN relaxation in our DFT code, 4 runs (247 to 248 atoms): 11 to 17 s each on one H100.", "r²SCAN single point with a search for lower states in our DFT code, 4 runs (248 atoms): 10 to 16 s each on one H100.", "HISS single point with a search for lower states in our DFT code, 4 runs (248 atoms): 44 to 63 s each on one H100.", "HISS single point with a search for lower states in our DFT code (247 atoms): 47 s on one H200.", "TASK single point with a search for lower states in our DFT code, 4 runs (248 atoms): 12 to 15 s each on one H100.", "TASK single point with a search for lower states in our DFT code (247 atoms): 69 s on 16 vCPUs (AMD EPYC).", "HSE06 relaxation in our DFT code (494 atoms): 749 s on 32 vCPUs (AMD EPYC)."]}